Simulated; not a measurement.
{"material": "amorphous Hf₀.₆Si₀.₄O₁.₇₁N₀.₁₉ on 4H-SiC", "family": "amorphous insulators on GaN and silicon carbide", "design": {"channel": "4H-SiC", "host": "Hf", "guest": "Si", "share": 0.4, "nitrogen": 0.1}, "what": "one periodic stack of amorphous Hf₀.₆Si₀.₄O₁.₇₁N₀.₁₉ and 4H-SiC(0001), with two interfaces", "formula": "Hf21C120H24N8O70Si134", "method": "Quenched from the melt with the learned potential PET-MAD, and partly relaxed in r²SCAN with the channel's inner planes held. The barriers use this stack's line-up, HSE06 edges for the channel, and dielectric-dependent PBE0 edges for the vibrating glass. The channel is two mirrored halves, whose backs are capped with hydrogen and face each other across a gap.", "check_against_measurements": {"summary": "Barriers for holes were compared with 18 photoemission values from three groups, mostly of simple oxides on GaN. A change of insulator within one group's values was 0.63 eV off, against 1.03 eV for predicting no change, but among the metal oxides alone it was hardly better than predicting no change. Barriers for electrons failed the same check (1.6 eV off, no better than no change), and oxynitrides, the interface's own dipole and the other properties are unchecked.", "properties": {"barrier for holes": {"bar": "missed, with an error in a change of 0.63 eV, where 0.5 was allowed and predicting no change gives 1.03", "least_change_taken_as_resolved": "0.65 eV"}}, "failed": {"barrier for electrons": "an error in a change of 1.63 eV, against a bar of 0.50 and 1.60 for predicting no change"}}, "known_limit": "Against 12 measured cases on GaN and SiC, ten of this method's conduction edges were within about 0.8 eV, as often high as low. MgO's was about 3 eV too low, and that of an oxide of Al and Ti 1.5 eV too high. So a change in the barrier for electrons between insulators was no better than predicting none.", "caveats": ["By our own rule, a cell is partly crystallised if its cations' strongest Bragg peak is over half a perfect crystal's. Glassy ones have 0.15 to 0.4 of it, and some lie between.", "The hybrid's gaps of these glasses can miss those of real films by about 2 eV either way. Silica's is 9.9 eV against a measured 8.9 (Afanas'ev and Stesmans, 2000), and MgO's barriers on GaN are 2.3 eV for holes and 0.1 for electrons, against a measured 1.2 and 2.8 (Supardan and colleagues, 2019)."], "against_photoemission": "This very pair wasn't compared. In the check's HfO₂ on 4H-SiC, the insulator's conduction edge over the channel's valence edge is 0.23 eV above one group's measured value, and the barrier for holes is 0.57 eV above one group's measured value. Nitrogen moves the valence edge, and this design may miss by another amount.", "quench_ps": 13.8, "partly_crystallised": false, "strongest_bragg_peak_of_the_cations": 0.184, "barriers_ev": {"electrons": 2.269, "holes": 0.937}, "r2scan_gap_at_one_k_point_ev": 2.467, "largest_force_left_ev_angstrom": 0.147, "structure_from_learned_potential": {"lattice_angstrom": [[9.228, 5.328, 0.0], [-9.228, 5.328, 0.0], [0.0, 0.0, 45.414]], "sites_fractional": [["Si", 0.9974, 0.5037, 0.6036], ["Si", 0.1646, 0.8359, 0.6037], ["Si", 0.9951, 0.9986, 0.6057], ["Si", 0.1636, 0.3366, 0.6026], ["Si", 0.3269, 0.6702, 0.6053], ["Si", 0.3334, 0.1716, 0.6041], ["Si", 0.4913, 0.4955, 0.6016], ["Si", 0.6583, 0.8313, 0.6023], ["Si", 0.5004, 0.0018, 0.6042], ["Si", 0.6617, 0.3303, 0.6031], ["Si", 0.8286, 0.6682, 0.6024], ["Si", 0.8367, 0.1703, 0.6047], ["C", 0.1644, 0.6694, 0.5894], ["C", 0.3335, 0.0039, 0.5909], ["C", 0.1625, 0.1654, 0.5907], ["C", 0.3295, 0.5041, 0.5898], ["C", 0.4945, 0.8333, 0.5899], ["C", 0.4968, 0.3332, 0.5886], ["C", 0.6605, 0.6653, 0.589], ["C", 0.8296, 0.9984, 0.5909], ["C", 0.6671, 0.166, 0.5896], ["C", 0.8288, 0.501, 0.5901], ["C", 0.9964, 0.8348, 0.5903], ["C", 0.998, 0.3365, 0.5894], ["Si", 0.1666, 0.667, 0.5482], ["Si", 0.3337, 0.001, 0.5486], ["Si", 0.1656, 0.1658, 0.5485], ["Si", 0.3324, 0.5012, 0.548], ["Si", 0.4988, 0.8333, 0.5481], ["Si", 0.4993, 0.3329, 0.5476], ["Si", 0.6656, 0.6663, 0.5475], ["Si", 0.8329, 0.9999, 0.5485], ["Si", 0.6669, 0.1663, 0.5483], ["Si", 0.8326, 0.5001, 0.5482], ["Si", 0.9995, 0.8339, 0.5483], ["Si", 0.9994, 0.334, 0.5481], ["C", 0.1667, 0.5, 0.5342], ["C", 0.3333, 0.8333, 0.5342], ["C", 0.1667, 1.0, 0.5342], ["C", 0.3333, 0.3333, 0.5342], ["C", 0.5, 0.6667, 0.5342], ["C", 0.5, 0.1667, 0.5342], ["C", 0.6667, 0.5, 0.5342], ["C", 0.8333, 0.8333, 0.5342], ["C", 0.6667, 1.0, 0.5342], ["C", 0.8333, 0.3333, 0.5342], ["C", 0.0, 0.6667, 0.5342], ["C", 0.0, 0.1667, 0.5342], ["Si", 0.1667, 0.5, 0.4925], ["Si", 0.3333, 0.8333, 0.4925], ["Si", 0.1667, 1.0, 0.4925], ["Si", 0.3333, 0.3333, 0.4925], ["Si", 0.5, 0.6667, 0.4925], ["Si", 0.5, 0.1667, 0.4925], ["Si", 0.6667, 0.5, 0.4925], ["Si", 0.8333, 0.8333, 0.4925], ["Si", 0.6667, 1.0, 0.4925], ["Si", 0.8333, 0.3333, 0.4925], ["Si", 0.0, 0.6667, 0.4925], ["Si", 0.0, 0.1667, 0.4925], ["C", 0.1667, 0.6667, 0.4787], ["C", 0.3333, 0.0, 0.4787], ["C", 0.1667, 0.1667, 0.4787], ["C", 0.3333, 0.5, 0.4787], ["C", 0.5, 0.8333, 0.4787], ["C", 0.5, 0.3333, 0.4787], ["C", 0.6667, 0.6667, 0.4787], ["C", 0.8333, 0.0, 0.4787], ["C", 0.6667, 0.1667, 0.4787], ["C", 0.8333, 0.5, 0.4787], ["C", 0.0, 0.8333, 0.4787], ["C", 0.0, 0.3333, 0.4787], ["Si", 0.1667, 0.6667, 0.4371], ["Si", 0.3333, 0.0, 0.4371], ["Si", 0.1667, 0.1667, 0.4371], ["Si", 0.3333, 0.5, 0.4371], ["Si", 0.5, 0.8333, 0.4371], ["Si", 0.5, 0.3333, 0.4371], ["Si", 0.6667, 0.6667, 0.4371], ["Si", 0.8333, 0.0, 0.4371], ["Si", 0.6667, 0.1667, 0.4371], ["Si", 0.8333, 0.5, 0.4371], ["Si", 0.0, 0.8333, 0.4371], ["Si", 0.0, 0.3333, 0.4371], ["C", 1.0, 0.5, 0.4234], ["C", 0.1667, 0.8333, 0.4234], ["C", 0.0, 0.0, 0.4234], ["C", 0.1667, 0.3333, 0.4234], ["C", 0.3333, 0.6667, 0.4234], ["C", 0.3333, 0.1667, 0.4234], ["C", 0.5, 0.5, 0.4234], ["C", 0.6667, 0.8333, 0.4234], ["C", 0.5, 1.0, 0.4234], ["C", 0.6667, 0.3333, 0.4234], ["C", 0.8333, 0.6667, 0.4234], ["C", 0.8333, 0.1667, 0.4234], ["Si", 1.0, 0.5, 0.3817], ["Si", 0.1667, 0.8333, 0.3817], ["Si", 0.0, 0.0, 0.3817], ["Si", 0.1667, 0.3333, 0.3817], ["Si", 0.3333, 0.6667, 0.3817], ["Si", 0.3333, 0.1667, 0.3817], ["Si", 0.5, 0.5, 0.3817], ["Si", 0.6667, 0.8333, 0.3817], ["Si", 0.5, 1.0, 0.3817], ["Si", 0.6667, 0.3333, 0.3817], ["Si", 0.8333, 0.6667, 0.3817], ["Si", 0.8333, 0.1667, 0.3817], ["C", 0.1667, 0.6667, 0.3678], ["C", 0.3333, 0.0, 0.3678], ["C", 0.1667, 0.1667, 0.3678], ["C", 0.3333, 0.5, 0.3678], ["C", 0.5, 0.8333, 0.3678], ["C", 0.5, 0.3333, 0.3678], ["C", 0.6667, 0.6667, 0.3678], ["C", 0.8333, 0.0, 0.3678], ["C", 0.6667, 0.1667, 0.3678], ["C", 0.8333, 0.5, 0.3678], ["C", 0.0, 0.8333, 0.3678], ["C", 0.0, 0.3333, 0.3678], ["H", 0.1667, 0.6667, 0.3442], ["H", 0.3333, 0.0, 0.3442], ["H", 0.1667, 0.1667, 0.3442], ["H", 0.3333, 0.5, 0.3442], ["H", 0.5, 0.8333, 0.3442], ["H", 0.5, 0.3333, 0.3442], ["H", 0.6667, 0.6667, 0.3442], ["H", 0.8333, 0.0, 0.3442], ["H", 0.6667, 0.1667, 0.3442], ["H", 0.8333, 0.5, 0.3442], ["H", 0.0, 0.8333, 0.3442], ["H", 0.0, 0.3333, 0.3442], ["Si", 0.0053, 0.5095, 0.0016], ["Si", 0.171, 0.8388, 0.0007], ["Si", 0.0066, 0.0034, 0.9988], ["Si", 0.1637, 0.3347, 0.9981], ["Si", 0.3343, 0.6699, 0.9981], ["Si", 0.3423, 0.1736, 0.9995], ["Si", 0.5041, 0.5041, 0.9993], ["Si", 0.6672, 0.8346, 0.0011], ["Si", 0.5049, 0.0051, 0.9998], ["Si", 0.6745, 0.334, 0.002], ["Si", 0.8319, 0.6666, 0.9993], ["Si", 0.8354, 0.1635, 0.0033], ["C", 0.1712, 0.6716, 0.0143], ["C", 0.3384, 0.0053, 0.0137], ["C", 0.1717, 0.1716, 0.0127], ["C", 0.3344, 0.5014, 0.0117], ["C", 0.5, 0.8354, 0.0135], ["C", 0.5066, 0.3388, 0.0134], ["C", 0.6679, 0.6683, 0.0139], ["C", 0.8378, 0.9982, 0.0144], ["C", 0.6694, 0.1658, 0.0154], ["C", 0.8378, 0.5048, 0.0142], ["C", 0.0004, 0.834, 0.013], ["C", 0.0004, 0.3379, 0.0138], ["Si", 0.1677, 0.6676, 0.0557], ["Si", 0.3343, 0.0009, 0.0554], ["Si", 0.1676, 0.1677, 0.0548], ["Si", 0.3336, 0.5001, 0.0546], ["Si", 0.4993, 0.8335, 0.0553], ["Si", 0.5006, 0.3343, 0.0554], ["Si", 0.6668, 0.6668, 0.0555], ["Si", 0.8343, 0.9991, 0.0558], ["Si", 0.6665, 0.1659, 0.0563], ["Si", 0.8344, 0.5013, 0.0559], ["Si", 0.9996, 0.8334, 0.0551], ["Si", 0.0004, 0.3346, 0.0557], ["C", 0.1667, 0.5, 0.0692], ["C", 0.3333, 0.8333, 0.0692], ["C", 0.1667, 1.0, 0.0692], ["C", 0.3333, 0.3333, 0.0692], ["C", 0.5, 0.6667, 0.0692], ["C", 0.5, 0.1667, 0.0692], ["C", 0.6667, 0.5, 0.0692], ["C", 0.8333, 0.8333, 0.0692], ["C", 0.6667, 1.0, 0.0692], ["C", 0.8333, 0.3333, 0.0692], ["C", 0.0, 0.6667, 0.0692], ["C", 0.0, 0.1667, 0.0692], ["Si", 0.1667, 0.5, 0.1109], ["Si", 0.3333, 0.8333, 0.1109], ["Si", 0.1667, 1.0, 0.1109], ["Si", 0.3333, 0.3333, 0.1109], ["Si", 0.5, 0.6667, 0.1109], ["Si", 0.5, 0.1667, 0.1109], ["Si", 0.6667, 0.5, 0.1109], ["Si", 0.8333, 0.8333, 0.1109], ["Si", 0.6667, 1.0, 0.1109], ["Si", 0.8333, 0.3333, 0.1109], ["Si", 0.0, 0.6667, 0.1109], ["Si", 0.0, 0.1667, 0.1109], ["C", 0.1667, 0.6667, 0.1248], ["C", 0.3333, 0.0, 0.1248], ["C", 0.1667, 0.1667, 0.1248], ["C", 0.3333, 0.5, 0.1248], ["C", 0.5, 0.8333, 0.1248], ["C", 0.5, 0.3333, 0.1248], ["C", 0.6667, 0.6667, 0.1248], ["C", 0.8333, 0.0, 0.1248], ["C", 0.6667, 0.1667, 0.1248], ["C", 0.8333, 0.5, 0.1248], ["C", 0.0, 0.8333, 0.1248], ["C", 0.0, 0.3333, 0.1248], ["Si", 0.1667, 0.6667, 0.1663], ["Si", 0.3333, 0.0, 0.1663], ["Si", 0.1667, 0.1667, 0.1663], ["Si", 0.3333, 0.5, 0.1663], ["Si", 0.5, 0.8333, 0.1663], ["Si", 0.5, 0.3333, 0.1663], ["Si", 0.6667, 0.6667, 0.1663], ["Si", 0.8333, 0.0, 0.1663], ["Si", 0.6667, 0.1667, 0.1663], ["Si", 0.8333, 0.5, 0.1663], ["Si", 0.0, 0.8333, 0.1663], ["Si", 0.0, 0.3333, 0.1663], ["C", 1.0, 0.5, 0.1801], ["C", 0.1667, 0.8333, 0.1801], ["C", 0.0, 0.0, 0.1801], ["C", 0.1667, 0.3333, 0.1801], ["C", 0.3333, 0.6667, 0.1801], ["C", 0.3333, 0.1667, 0.1801], ["C", 0.5, 0.5, 0.1801], ["C", 0.6667, 0.8333, 0.1801], ["C", 0.5, 1.0, 0.1801], ["C", 0.6667, 0.3333, 0.1801], ["C", 0.8333, 0.6667, 0.1801], ["C", 0.8333, 0.1667, 0.1801], ["Si", 1.0, 0.5, 0.2218], ["Si", 0.1667, 0.8333, 0.2218], ["Si", 0.0, 0.0, 0.2218], ["Si", 0.1667, 0.3333, 0.2218], ["Si", 0.3333, 0.6667, 0.2218], ["Si", 0.3333, 0.1667, 0.2218], ["Si", 0.5, 0.5, 0.2218], ["Si", 0.6667, 0.8333, 0.2218], ["Si", 0.5, 1.0, 0.2218], ["Si", 0.6667, 0.3333, 0.2218], ["Si", 0.8333, 0.6667, 0.2218], ["Si", 0.8333, 0.1667, 0.2218], ["C", 0.1667, 0.6667, 0.2357], ["C", 0.3333, 0.0, 0.2357], ["C", 0.1667, 0.1667, 0.2357], ["C", 0.3333, 0.5, 0.2357], ["C", 0.5, 0.8333, 0.2357], ["C", 0.5, 0.3333, 0.2357], ["C", 0.6667, 0.6667, 0.2357], ["C", 0.8333, 0.0, 0.2357], ["C", 0.6667, 0.1667, 0.2357], ["C", 0.8333, 0.5, 0.2357], ["C", 0.0, 0.8333, 0.2357], ["C", 0.0, 0.3333, 0.2357], ["H", 0.1667, 0.6667, 0.2592], ["H", 0.3333, 0.0, 0.2592], ["H", 0.1667, 0.1667, 0.2592], ["H", 0.3333, 0.5, 0.2592], ["H", 0.5, 0.8333, 0.2592], ["H", 0.5, 0.3333, 0.2592], ["H", 0.6667, 0.6667, 0.2592], ["H", 0.8333, 0.0, 0.2592], ["H", 0.6667, 0.1667, 0.2592], ["H", 0.8333, 0.5, 0.2592], ["H", 0.0, 0.8333, 0.2592], ["H", 0.0, 0.3333, 0.2592], ["N", 0.765, 0.3486, 0.695], ["O", 0.7261, 0.9895, 0.8286], ["O", 0.2481, 0.0599, 0.7412], ["O", 0.3038, 0.151, 0.8578], ["O", 0.6925, 0.3274, 0.9671], ["O", 0.4222, 0.4365, 0.8269], ["Si", 0.1416, 0.7916, 0.8852], ["O", 0.143, 0.2609, 0.7432], ["O", 0.6479, 0.3102, 0.6382], ["O", 0.6166, 0.1593, 0.8003], ["O", 0.6466, 0.4373, 0.9206], ["O", 0.2201, 0.5452, 0.7507], ["Hf", 0.0783, 0.4682, 0.8251], ["O", 0.0011, 0.7437, 0.6909], ["O", 0.8113, 0.8535, 0.7238], ["Hf", 0.939, 0.0663, 0.7394], ["Si", 0.6477, 0.3821, 0.7126], ["O", 0.087, 0.7097, 0.7594], ["Hf", 0.4641, 0.6669, 0.9274], ["Hf", 0.866, 0.5342, 0.7669], ["O", 0.5145, 0.9982, 0.6405], ["O", 0.2779, 0.199, 0.7905], ["O", 0.2993, 0.9027, 0.8709], ["Si", 0.6703, 0.5725, 0.9405], ["O", 0.382, 0.1065, 0.9101], ["Hf", 0.4778, 0.8337, 0.6745], ["O", 0.0006, 0.5202, 0.6389], ["Si", 0.8577, 0.9731, 0.8453], ["Si", 0.4032, 0.3403, 0.6618], ["N", 0.7471, 0.1974, 0.9176], ["N", 0.1746, 0.8358, 0.9629], ["O", 0.3477, 0.1993, 0.6403], ["O", 0.1543, 0.691, 0.9128], ["Hf", 0.6272, 0.9934, 0.7893], ["O", 0.5299, 0.0264, 0.9631], ["Hf", 0.3432, 0.2614, 0.7268], ["O", 0.0232, 0.5306, 0.9629], ["O", 0.5308, 0.2645, 0.7349], ["Si", 0.9245, 0.3813, 0.7104], ["N", 0.409, 0.4496, 0.753], ["O", 0.9871, 0.9988, 0.6428], ["O", 0.9022, 0.4016, 0.7449], ["Hf", 0.5291, 0.5032, 0.7915], ["O", 0.0227, 0.048, 0.6977], ["Hf", 0.9598, 0.3305, 0.9423], ["O", 0.9019, 0.4391, 0.8019], ["Si", 0.1774, 0.6915, 0.948], ["O", 0.2117, 0.935, 0.7954], ["Si", 0.8797, 0.691, 0.8398], ["O", 0.8395, 0.1476, 0.9672], ["Hf", 0.9052, 0.8461, 0.6826], ["O", 0.0522, 0.3705, 0.9053], ["O", 0.2688, 0.2952, 0.6853], ["O", 0.6334, 0.7956, 0.6396], ["Si", 0.1848, 0.0441, 0.7744], ["O", 0.8083, 0.6444, 0.9632], ["O", 0.9475, 0.7075, 0.805], ["Hf", 0.6957, 0.1826, 0.6641], ["O", 0.441, 0.8629, 0.7667], ["O", 0.52, 0.5197, 0.9624], ["Hf", 0.5786, 0.2366, 0.9303], ["O", 0.1566, 0.3581, 0.8546], ["O", 0.4694, 0.7215, 0.714], ["O", 0.8314, 0.0159, 0.8789], ["O", 0.5212, 0.3745, 0.689], ["O", 0.0284, 0.009, 0.9629], ["Hf", 0.7467, 0.1462, 0.8726], ["Hf", 0.6696, 0.996, 0.9388], ["O", 0.0955, 0.8931, 0.9043], ["O", 0.9394, 0.2368, 0.7034], ["O", 0.0165, 0.0829, 0.8328], ["O", 0.6566, 0.8365, 0.9652], ["O", 0.0148, 0.9926, 0.7704], ["O", 0.3329, 0.5306, 0.8989], ["O", 0.1527, 0.5793, 0.8638], ["Hf", 0.2296, 0.2428, 0.831], ["O", 0.8255, 0.8067, 0.8431], ["Hf", 0.2975, 0.7411, 0.7382], ["O", 0.6713, 0.4381, 0.7889], ["Hf", 0.1853, 0.0057, 0.9392], ["N", 0.4945, 0.495, 0.6404], ["O", 0.1583, 0.8367, 0.639], ["Hf", 0.6168, 0.676, 0.732], ["N", 0.5707, 0.1679, 0.8637], ["O", 0.071, 0.52, 0.6985], ["O", 0.3235, 0.6879, 0.6418], ["O", 0.7798, 0.0649, 0.7606], ["Hf", 0.7048, 0.3335, 0.8266], ["Hf", 0.1175, 0.6767, 0.6683], ["O", 0.8039, 0.6808, 0.6391], ["O", 0.0136, 0.7202, 0.861], ["Si", 0.3918, 0.082, 0.873], ["Si", 0.6422, 0.6492, 0.6506], ["O", 0.6271, 0.0108, 0.6908], ["O", 0.6324, 0.706, 0.7751], ["N", 0.3181, 0.6715, 0.9602], ["N", 0.8567, 0.1771, 0.6423], ["O", 0.3599, 0.1738, 0.9633], ["O", 0.8693, 0.3169, 0.8488], ["O", 0.1726, 0.3864, 0.7967], ["O", 0.5297, 0.8597, 0.9112], ["O", 0.6766, 0.6826, 0.6847], ["Si", 0.232, 0.4101, 0.7624], ["Si", 0.181, 0.4664, 0.882], ["O", 0.7223, 0.5394, 0.7313], ["O", 0.1815, 0.6731, 0.8102], ["O", 0.3007, 0.8106, 0.6947], ["O", 0.1699, 0.3389, 0.6382], ["Si", 0.1184, 0.7626, 0.7944], ["Hf", 0.0339, 0.1968, 0.6673], ["O", 0.1305, 0.3302, 0.9628], ["O", 0.6546, 0.6815, 0.919], ["O", 0.7499, 0.5288, 0.8437]]}, "structure_after_r2scan": {"lattice_angstrom": [[9.228, 5.328, 0.0], [-9.228, 5.328, 0.0], [0.0, 0.0, 45.414]], "sites_fractional": [["Si", 0.9988, 0.5007, 0.6035], ["Si", 0.1645, 0.8333, 0.6034], ["Si", 0.996, 0.996, 0.6047], ["Si", 0.1649, 0.334, 0.6025], ["Si", 0.3279, 0.6679, 0.6047], ["Si", 0.334, 0.1685, 0.6036], ["Si", 0.4915, 0.4919, 0.6013], ["Si", 0.6594, 0.8285, 0.602], ["Si", 0.5015, 0.9993, 0.604], ["Si", 0.6629, 0.3274, 0.6032], ["Si", 0.8306, 0.666, 0.6016], ["Si", 0.838, 0.1674, 0.6042], ["C", 0.1648, 0.6672, 0.5892], ["C", 0.334, 0.0011, 0.5908], ["C", 0.1637, 0.1636, 0.5903], ["C", 0.3305, 0.5017, 0.5896], ["C", 0.496, 0.8313, 0.5897], ["C", 0.498, 0.3306, 0.5885], ["C", 0.6614, 0.6627, 0.5888], ["C", 0.8299, 0.9954, 0.5904], ["C", 0.6681, 0.1639, 0.5894], ["C", 0.8299, 0.4985, 0.5901], ["C", 0.9975, 0.8326, 0.5897], ["C", 0.9996, 0.3345, 0.5891], ["Si", 0.1666, 0.6666, 0.5481], ["Si", 0.3338, 0.0005, 0.5486], ["Si", 0.1658, 0.1654, 0.5484], ["Si", 0.3324, 0.5007, 0.548], ["Si", 0.499, 0.833, 0.5481], ["Si", 0.4996, 0.3325, 0.5476], ["Si", 0.6655, 0.6657, 0.5474], ["Si", 0.8327, 0.9992, 0.5484], ["Si", 0.6671, 0.1659, 0.5482], ["Si", 0.8328, 0.4995, 0.5482], ["Si", 0.9997, 0.8335, 0.548], ["Si", 0.9998, 0.3337, 0.5481], ["C", 0.1667, 0.5, 0.5342], ["C", 0.3333, 0.8333, 0.5342], ["C", 0.1667, 1.0, 0.5342], ["C", 0.3333, 0.3333, 0.5342], ["C", 0.5, 0.6667, 0.5342], ["C", 0.5, 0.1667, 0.5342], ["C", 0.6667, 0.5, 0.5342], ["C", 0.8333, 0.8333, 0.5342], ["C", 0.6667, 1.0, 0.5342], ["C", 0.8333, 0.3333, 0.5342], ["C", 0.0, 0.6667, 0.5342], ["C", 0.0, 0.1667, 0.5342], ["Si", 0.1667, 0.5, 0.4925], ["Si", 0.3333, 0.8333, 0.4925], ["Si", 0.1667, 1.0, 0.4925], ["Si", 0.3333, 0.3333, 0.4925], ["Si", 0.5, 0.6667, 0.4925], ["Si", 0.5, 0.1667, 0.4925], ["Si", 0.6667, 0.5, 0.4925], ["Si", 0.8333, 0.8333, 0.4925], ["Si", 0.6667, 1.0, 0.4925], ["Si", 0.8333, 0.3333, 0.4925], ["Si", 0.0, 0.6667, 0.4925], ["Si", 0.0, 0.1667, 0.4925], ["C", 0.1667, 0.6667, 0.4787], ["C", 0.3333, 0.0, 0.4787], ["C", 0.1667, 0.1667, 0.4787], ["C", 0.3333, 0.5, 0.4787], ["C", 0.5, 0.8333, 0.4787], ["C", 0.5, 0.3333, 0.4787], ["C", 0.6667, 0.6667, 0.4787], ["C", 0.8333, 0.0, 0.4787], ["C", 0.6667, 0.1667, 0.4787], ["C", 0.8333, 0.5, 0.4787], ["C", 0.0, 0.8333, 0.4787], ["C", 0.0, 0.3333, 0.4787], ["Si", 0.1667, 0.6667, 0.4371], ["Si", 0.3333, 0.0, 0.4371], ["Si", 0.1667, 0.1667, 0.4371], ["Si", 0.3333, 0.5, 0.4371], ["Si", 0.5, 0.8333, 0.4371], ["Si", 0.5, 0.3333, 0.4371], ["Si", 0.6667, 0.6667, 0.4371], ["Si", 0.8333, 0.0, 0.4371], ["Si", 0.6667, 0.1667, 0.4371], ["Si", 0.8333, 0.5, 0.4371], ["Si", 0.0, 0.8333, 0.4371], ["Si", 0.0, 0.3333, 0.4371], ["C", 1.0, 0.5, 0.4234], ["C", 0.1667, 0.8333, 0.4234], ["C", 0.0, 0.0, 0.4234], ["C", 0.1667, 0.3333, 0.4234], ["C", 0.3333, 0.6667, 0.4234], ["C", 0.3333, 0.1667, 0.4234], ["C", 0.5, 0.5, 0.4234], ["C", 0.6667, 0.8333, 0.4234], ["C", 0.5, 1.0, 0.4234], ["C", 0.6667, 0.3333, 0.4234], ["C", 0.8333, 0.6667, 0.4234], ["C", 0.8333, 0.1667, 0.4234], ["Si", 1.0, 0.5, 0.3817], ["Si", 0.1667, 0.8333, 0.3817], ["Si", 0.0, 0.0, 0.3817], ["Si", 0.1667, 0.3333, 0.3817], ["Si", 0.3333, 0.6667, 0.3817], ["Si", 0.3333, 0.1667, 0.3817], ["Si", 0.5, 0.5, 0.3817], ["Si", 0.6667, 0.8333, 0.3817], ["Si", 0.5, 1.0, 0.3817], ["Si", 0.6667, 0.3333, 0.3817], ["Si", 0.8333, 0.6667, 0.3817], ["Si", 0.8333, 0.1667, 0.3817], ["C", 0.1667, 0.6667, 0.3678], ["C", 0.3333, 0.0, 0.3678], ["C", 0.1667, 0.1667, 0.3678], ["C", 0.3333, 0.5, 0.3678], ["C", 0.5, 0.8333, 0.3678], ["C", 0.5, 0.3333, 0.3678], ["C", 0.6667, 0.6667, 0.3678], ["C", 0.8333, 0.0, 0.3678], ["C", 0.6667, 0.1667, 0.3678], ["C", 0.8333, 0.5, 0.3678], ["C", 0.0, 0.8333, 0.3678], ["C", 0.0, 0.3333, 0.3678], ["H", 0.1667, 0.6667, 0.3442], ["H", 0.3333, 0.0, 0.3442], ["H", 0.1667, 0.1667, 0.3442], ["H", 0.3333, 0.5, 0.3442], ["H", 0.5, 0.8333, 0.3442], ["H", 0.5, 0.3333, 0.3442], ["H", 0.6667, 0.6667, 0.3442], ["H", 0.8333, 0.0, 0.3442], ["H", 0.6667, 0.1667, 0.3442], ["H", 0.8333, 0.5, 0.3442], ["H", 0.0, 0.8333, 0.3442], ["H", 0.0, 0.3333, 0.3442], ["Si", 0.004, 0.5076, 0.0016], ["Si", 0.1697, 0.8364, 0.0005], ["Si", 0.0062, 0.0016, 0.9985], ["Si", 0.1625, 0.3334, 0.9979], ["Si", 0.3338, 0.6683, 0.9984], ["Si", 0.3415, 0.1717, 0.9992], ["Si", 0.5029, 0.5025, 0.9996], ["Si", 0.667, 0.833, 0.0014], ["Si", 0.5031, 0.0036, 0.0007], ["Si", 0.6744, 0.3332, 0.0022], ["Si", 0.8301, 0.6646, 0.9994], ["Si", 0.8344, 0.1618, 0.0033], ["C", 0.1702, 0.6699, 0.0144], ["C", 0.3362, 0.0035, 0.0138], ["C", 0.1712, 0.1706, 0.0124], ["C", 0.3334, 0.4998, 0.0119], ["C", 0.4997, 0.8344, 0.0137], ["C", 0.5057, 0.3371, 0.0133], ["C", 0.667, 0.6669, 0.0142], ["C", 0.8378, 0.9971, 0.0145], ["C", 0.6689, 0.1648, 0.0157], ["C", 0.8373, 0.5039, 0.0144], ["C", 0.9994, 0.8322, 0.0128], ["C", 0.9995, 0.3363, 0.0139], ["Si", 0.1674, 0.6673, 0.0557], ["Si", 0.3338, 0.0006, 0.0554], ["Si", 0.1677, 0.1676, 0.0546], ["Si", 0.3332, 0.4996, 0.0545], ["Si", 0.4993, 0.8332, 0.0553], ["Si", 0.5004, 0.3339, 0.0553], ["Si", 0.6668, 0.6666, 0.0556], ["Si", 0.8344, 0.9988, 0.0558], ["Si", 0.6666, 0.1658, 0.0564], ["Si", 0.8344, 0.5011, 0.0558], ["Si", 0.9993, 0.8329, 0.0549], ["Si", 1.0, 0.3342, 0.0557], ["C", 0.1667, 0.5, 0.0692], ["C", 0.3333, 0.8333, 0.0692], ["C", 0.1667, 1.0, 0.0692], ["C", 0.3333, 0.3333, 0.0692], ["C", 0.5, 0.6667, 0.0692], ["C", 0.5, 0.1667, 0.0692], ["C", 0.6667, 0.5, 0.0692], ["C", 0.8333, 0.8333, 0.0692], ["C", 0.6667, 1.0, 0.0692], ["C", 0.8333, 0.3333, 0.0692], ["C", 0.0, 0.6667, 0.0692], ["C", 0.0, 0.1667, 0.0692], ["Si", 0.1667, 0.5, 0.1109], ["Si", 0.3333, 0.8333, 0.1109], ["Si", 0.1667, 1.0, 0.1109], ["Si", 0.3333, 0.3333, 0.1109], ["Si", 0.5, 0.6667, 0.1109], ["Si", 0.5, 0.1667, 0.1109], ["Si", 0.6667, 0.5, 0.1109], ["Si", 0.8333, 0.8333, 0.1109], ["Si", 0.6667, 1.0, 0.1109], ["Si", 0.8333, 0.3333, 0.1109], ["Si", 0.0, 0.6667, 0.1109], ["Si", 0.0, 0.1667, 0.1109], ["C", 0.1667, 0.6667, 0.1248], ["C", 0.3333, 0.0, 0.1248], ["C", 0.1667, 0.1667, 0.1248], ["C", 0.3333, 0.5, 0.1248], ["C", 0.5, 0.8333, 0.1248], ["C", 0.5, 0.3333, 0.1248], ["C", 0.6667, 0.6667, 0.1248], ["C", 0.8333, 0.0, 0.1248], ["C", 0.6667, 0.1667, 0.1248], ["C", 0.8333, 0.5, 0.1248], ["C", 0.0, 0.8333, 0.1248], ["C", 0.0, 0.3333, 0.1248], ["Si", 0.1667, 0.6667, 0.1663], ["Si", 0.3333, 0.0, 0.1663], ["Si", 0.1667, 0.1667, 0.1663], ["Si", 0.3333, 0.5, 0.1663], ["Si", 0.5, 0.8333, 0.1663], ["Si", 0.5, 0.3333, 0.1663], ["Si", 0.6667, 0.6667, 0.1663], ["Si", 0.8333, 0.0, 0.1663], ["Si", 0.6667, 0.1667, 0.1663], ["Si", 0.8333, 0.5, 0.1663], ["Si", 0.0, 0.8333, 0.1663], ["Si", 0.0, 0.3333, 0.1663], ["C", 1.0, 0.5, 0.1801], ["C", 0.1667, 0.8333, 0.1801], ["C", 0.0, 0.0, 0.1801], ["C", 0.1667, 0.3333, 0.1801], ["C", 0.3333, 0.6667, 0.1801], ["C", 0.3333, 0.1667, 0.1801], ["C", 0.5, 0.5, 0.1801], ["C", 0.6667, 0.8333, 0.1801], ["C", 0.5, 1.0, 0.1801], ["C", 0.6667, 0.3333, 0.1801], ["C", 0.8333, 0.6667, 0.1801], ["C", 0.8333, 0.1667, 0.1801], ["Si", 1.0, 0.5, 0.2218], ["Si", 0.1667, 0.8333, 0.2218], ["Si", 0.0, 0.0, 0.2218], ["Si", 0.1667, 0.3333, 0.2218], ["Si", 0.3333, 0.6667, 0.2218], ["Si", 0.3333, 0.1667, 0.2218], ["Si", 0.5, 0.5, 0.2218], ["Si", 0.6667, 0.8333, 0.2218], ["Si", 0.5, 1.0, 0.2218], ["Si", 0.6667, 0.3333, 0.2218], ["Si", 0.8333, 0.6667, 0.2218], ["Si", 0.8333, 0.1667, 0.2218], ["C", 0.1667, 0.6667, 0.2357], ["C", 0.3333, 0.0, 0.2357], ["C", 0.1667, 0.1667, 0.2357], ["C", 0.3333, 0.5, 0.2357], ["C", 0.5, 0.8333, 0.2357], ["C", 0.5, 0.3333, 0.2357], ["C", 0.6667, 0.6667, 0.2357], ["C", 0.8333, 0.0, 0.2357], ["C", 0.6667, 0.1667, 0.2357], ["C", 0.8333, 0.5, 0.2357], ["C", 0.0, 0.8333, 0.2357], ["C", 0.0, 0.3333, 0.2357], ["H", 0.1667, 0.6667, 0.2592], ["H", 0.3333, 0.0, 0.2592], ["H", 0.1667, 0.1667, 0.2592], ["H", 0.3333, 0.5, 0.2592], ["H", 0.5, 0.8333, 0.2592], ["H", 0.5, 0.3333, 0.2592], ["H", 0.6667, 0.6667, 0.2592], ["H", 0.8333, 0.0, 0.2592], ["H", 0.6667, 0.1667, 0.2592], ["H", 0.8333, 0.5, 0.2592], ["H", 0.0, 0.8333, 0.2592], ["H", 0.0, 0.3333, 0.2592], ["N", 0.7766, 0.3487, 0.6934], ["O", 0.7265, 0.9379, 0.8161], ["O", 0.2513, 0.0414, 0.7399], ["O", 0.3053, 0.1323, 0.8565], ["O", 0.695, 0.3266, 0.9674], ["O", 0.4218, 0.417, 0.8254], ["Si", 0.1411, 0.7801, 0.8855], ["O", 0.1465, 0.2392, 0.743], ["O", 0.6498, 0.3044, 0.6382], ["O", 0.6233, 0.1384, 0.7989], ["O", 0.6404, 0.4307, 0.9215], ["O", 0.2212, 0.5211, 0.7503], ["Hf", 0.0782, 0.4474, 0.8246], ["O", 0.0043, 0.7355, 0.6902], ["O", 0.8147, 0.8369, 0.7224], ["Hf", 0.9445, 0.0465, 0.7386], ["Si", 0.6536, 0.3722, 0.7114], ["O", 0.0888, 0.6882, 0.7589], ["Hf", 0.4556, 0.6556, 0.9275], ["Hf", 0.8684, 0.5204, 0.7661], ["O", 0.5178, 0.9947, 0.6402], ["O", 0.2762, 0.1742, 0.7898], ["O", 0.3001, 0.8877, 0.8715], ["Si", 0.6662, 0.5685, 0.9407], ["O", 0.3818, 0.0956, 0.9097], ["Hf", 0.4841, 0.8271, 0.6736], ["O", 0.0047, 0.5141, 0.6389], ["Si", 0.8495, 0.9507, 0.839], ["Si", 0.4059, 0.3336, 0.6614], ["N", 0.7401, 0.1911, 0.9197], ["N", 0.1751, 0.8331, 0.9625], ["O", 0.349, 0.1937, 0.6398], ["O", 0.1502, 0.6772, 0.9131], ["Hf", 0.6256, 0.9716, 0.7832], ["O", 0.5227, 0.0226, 0.964], ["Hf", 0.3481, 0.2438, 0.726], ["O", 0.0219, 0.5281, 0.963], ["O", 0.5373, 0.2486, 0.733], ["Si", 0.9344, 0.3801, 0.7096], ["N", 0.4122, 0.4292, 0.7533], ["O", 0.9884, 0.9933, 0.6416], ["O", 0.9031, 0.3885, 0.7441], ["Hf", 0.5366, 0.4958, 0.7912], ["O", 0.0233, 0.0375, 0.6966], ["Hf", 0.9549, 0.3258, 0.9423], ["O", 0.9042, 0.421, 0.8004], ["Si", 0.1763, 0.6868, 0.9483], ["O", 0.2177, 0.9144, 0.7941], ["Si", 0.8834, 0.673, 0.8393], ["O", 0.838, 0.1446, 0.9672], ["Hf", 0.9088, 0.8361, 0.6808], ["O", 0.0322, 0.3367, 0.9039], ["O", 0.2721, 0.2857, 0.6851], ["O", 0.6346, 0.7894, 0.6394], ["Si", 0.1866, 0.0211, 0.7731], ["O", 0.8045, 0.641, 0.9633], ["O", 0.9548, 0.6906, 0.8049], ["Hf", 0.6999, 0.1761, 0.6636], ["O", 0.433, 0.8379, 0.7627], ["O", 0.5165, 0.5171, 0.9627], ["Hf", 0.5712, 0.2303, 0.932], ["O", 0.1578, 0.3356, 0.855], ["O", 0.4679, 0.7009, 0.7112], ["O", 0.8034, 0.9974, 0.8703], ["O", 0.5242, 0.3638, 0.6884], ["O", 0.0295, 0.0053, 0.9627], ["Hf", 0.7556, 0.1514, 0.8751], ["Hf", 0.6583, 0.9877, 0.9402], ["O", 0.0952, 0.8822, 0.9045], ["O", 0.9542, 0.2409, 0.7015], ["O", 0.0146, 0.0661, 0.8304], ["O", 0.6568, 0.8332, 0.9656], ["O", 0.0156, 0.9663, 0.7692], ["O", 0.3168, 0.5061, 0.9017], ["O", 0.1468, 0.554, 0.8641], ["Hf", 0.229, 0.2228, 0.8295], ["O", 0.832, 0.7898, 0.8428], ["Hf", 0.2891, 0.7119, 0.7349], ["O", 0.6718, 0.422, 0.7878], ["Hf", 0.1843, 0.0005, 0.9385], ["N", 0.4958, 0.489, 0.6401], ["O", 0.1556, 0.8322, 0.6387], ["Hf", 0.6184, 0.6615, 0.7302], ["N", 0.5738, 0.1515, 0.8631], ["O", 0.0831, 0.5276, 0.7004], ["O", 0.3244, 0.6846, 0.641], ["O", 0.7797, 0.0521, 0.7547], ["Hf", 0.7063, 0.3135, 0.8238], ["Hf", 0.1248, 0.6737, 0.6671], ["O", 0.8075, 0.6782, 0.6384], ["O", 0.0145, 0.703, 0.8615], ["Si", 0.3948, 0.0676, 0.8726], ["Si", 0.6444, 0.6423, 0.6498], ["O", 0.6334, 0.0035, 0.6901], ["O", 0.632, 0.695, 0.7729], ["N", 0.3173, 0.6679, 0.9606], ["N", 0.8596, 0.1719, 0.6416], ["O", 0.3601, 0.17, 0.9629], ["O", 0.8725, 0.305, 0.8475], ["O", 0.1711, 0.3624, 0.7964], ["O", 0.5214, 0.8504, 0.9125], ["O", 0.6802, 0.6706, 0.6838], ["Si", 0.2344, 0.388, 0.7623], ["Si", 0.1713, 0.4393, 0.8822], ["O", 0.724, 0.5269, 0.7308], ["O", 0.1846, 0.6515, 0.81], ["O", 0.3071, 0.8051, 0.6933], ["O", 0.1737, 0.3352, 0.638], ["Si", 0.1244, 0.7423, 0.7937], ["Hf", 0.0381, 0.1895, 0.6664], ["O", 0.1276, 0.33, 0.9627], ["O", 0.6482, 0.675, 0.919], ["O", 0.7532, 0.5106, 0.8423]]}, "definitions": "The barrier for holes is the channel's valence edge less the insulator's, and that for electrons is the insulator's conduction edge less the channel's. By our own rule, the glass's valence edge passes over one filled level for every 20 anions, which in oxides usually puts it 0.2 to 0.7 eV under the highest, and with nitrogen can put it further. Its conduction edge passes over up to as many empty levels that are spread over fewer than ten atoms.", "run_times": ["r²SCAN and HSE06 on the channel's crystal (8 atoms): 8 s on 16 vCPUs (Intel Xeon).", "melt, quench and vibrations of the glass with PET-MAD, 6 runs (102 atoms): 2,027 to 3,447 s each on 4 vCPUs (AMD EPYC).", "r²SCAN relaxation of the glass in the DFT code, 6 runs (102 atoms): 190 to 937 s each on 16 vCPUs (AMD EPYC, Intel Xeon).", "levels of the glass in the DFT code, once with HSE06 and twice with dielectric-dependent PBE0, 6 runs (102 atoms): 334 to 642 s each on 16 vCPUs (AMD EPYC).", "melt and quench of the insulator on the channel with PET-MAD, 10 runs (281 atoms): 1,062 to 3,410 s each on 16 vCPUs (AMD EPYC, Intel Xeon).", "r²SCAN relaxation of the stack in the DFT code, 10 runs (377 atoms): 217 to 727 s each on 16 vCPUs (AMD EPYC, Intel Xeon)."]}